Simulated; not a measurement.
{"formula": "Ba2SrPt", "space_group": "Pnna", "property": "relaxed structure and formation energy", "method": {"name": "r²SCAN", "program": "our DFT code", "known_error": "On alloys and other crystals with few anions or none in our tests, it missed measured formation enthalpies by 0.05 eV per atom and volumes by 1.5% on average. Its competing phases and elements may have used any of our builds. Put on one zero, their energies agreed within 0.13 meV per atom in nine of ten, but about one magnetic run in fifty ended in another state."}, "notes": ["A learned potential took the relaxation's first steps, and DFT finished it. No distortion of lower symmetry was looked for, except any that an order of spins or orbitals brings, so the crystal may be unstable against one.", "The values with spin–orbit coupling rest on a further run, with no atom moved. All the others leave it out. In our tests on six compounds, our DFT code and VASP differed by 0.01 eV per atom on average in the coupling's effect on the formation energy.", "The hull is built from a list of measured and predicted phases of these elements, in the same method. Most of those were relaxed by a learned potential and then loosely by DFT, which in a few left the potential's cell as it was.", "In our tests the cohesive energies of 22 transition metals missed by 0.4 eV per atom on average, and a compound carries its elements' errors in proportion.", "The states at the Fermi level are averaged over about 0.1 eV.", "The formation energy is relative to bcc Ba, fcc Sr (ferromagnetic in r²SCAN, unlike the real metal; the moments lower that metal by about 8 meV per Sr atom) and fcc Pt."], "structure": {"cell": {"a": 7.919, "b": 7.402, "c": 13.252}, "sites": [["Ba", "8e", 0.0765, 0.229, 0.0789], ["Sr", "4d", 0.6053, 0.25, 0.25], ["Pt", "4c", 0.25, 0, 0.9096]], "relaxed_in": "r²SCAN", "before_relaxation": {"source": "a calculated one from the Alexandria database", "space_group": "Pnna", "cell": {"a": 7.933, "b": 7.361, "c": 13.283}, "sites": [["Ba", "8e", 0.0788, 0.2334, 0.0797], ["Sr", "4d", 0.602, 0.25, 0.25], ["Pt", "4c", 0.25, 0, 0.9086]]}}, "values": {"formation_energy_eV_per_atom": -0.582, "energy_above_hull_meV_per_atom": 0, "cohesive_energy_eV_per_atom": 3.47, "band_gap_eV": 0.0, "states_at_fermi_level_per_eV_per_atom": 0.42, "unenhanced_sommerfeld_coefficient_mJ_per_K2_per_mol_of_atoms": 0.99, "density_g_per_cm3": 4.77, "volume_Å3_per_atom": 48.55, "magnetic_order": "none", "formation_energy_with_spin_orbit_eV_per_atom": -0.548, "band_gap_with_spin_orbit_eV": 0.0, "states_at_fermi_level_with_spin_orbit_per_eV_per_atom": 0.45, "dimensions_of_bonding": 3, "is_polar": false, "nearest_neighbours_Å": {"Sr–Pt": 3.04, "Ba–Pt": 3.1}, "neighbours": {"Ba": "2 Pt at 3.10 and 3.13 Å (96° apart)", "Sr": "2 Pt at 3.04 Å (136° apart)", "Pt": "2 Sr at 3.04 Å and 4 Ba (2 at 3.10 and 2 at 3.13 Å)"}, "lowest_mixture_of_other_formulas": [{"formula": "Ba3Pt", "space_group": "R-3", "share_of_atoms": 0.667, "formation_energy_eV_per_atom": -0.579, "structure_is_from": "our own calculations"}, {"formula": "Sr3Pt", "space_group": "P6_322", "share_of_atoms": 0.333, "formation_energy_eV_per_atom": -0.571, "structure_is_from": "OQMD"}], "energy_above_that_mixture_meV_per_atom": -6}, "notes_on_the_results": {"notes": ["Another structure of this formula, one from our own calculations in space group Immm, lies 1 meV per atom below the crystal, which counts as a tie, and has nearly the same volume.", "The relaxed crystal is itself among the listed phases, one from Alexandria.", "No moments survive from a start with parallel spins."]}, "run_times": {"relaxation_and_ground_state": ["The learned potential PET-MAD, first guess at the structure, which DFT may not use (16 atoms): 11 s on 4 vCPUs (Intel Xeon).", "Our DFT code, r²SCAN single point (16 atoms, 18 k-points, spin-polarised): 41 s on 16 vCPUs (AMD EPYC).", "Our DFT code, r²SCAN single point, 2 runs (16 atoms, 48 k-points, light settings): 26 s and 79 s (spin-polarised) on 4 vCPUs (Intel Xeon 6975P-C).", "Our DFT code, r²SCAN relaxation (16 atoms, 75 k-points, 5 steps): 86 s on 4 vCPUs (Intel Xeon 6975P-C).", "Our DFT code, r²SCAN relaxation (16 atoms, 120 k-points, 2 steps): 16 s on 16 vCPUs (AMD EPYC).", "Our DFT code, r²SCAN single point with band energies (16 atoms, 72 k-points, bands at 87 k-points): 4 s on one H100 GPU.", "Our DFT code, r²SCAN single point with density of states (16 atoms, 32 k-points, 256-point k-mesh for the density of states): 51 s on 4 vCPUs (Intel Xeon 6975P-C).", "Our DFT code, r²SCAN+SOC single point with density of states (16 atoms, 32 k-points, 256-point k-mesh for the density of states): 56 s on 16 vCPUs (AMD EPYC).", "Together these used 47 vCPU-minutes and 4 s of an H100."]}}